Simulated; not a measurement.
{"formula": "Mg2CoNiGe2", "space_group": "Ibam", "property": "plasma frequency and Fermi velocity", "method": {"name": "r²SCAN", "program": "The DFT code and BoltzTraP2 26.3.1", "known_error": "In our tests on 28 metals, its plasma frequencies missed the measured ones by 13% in the median and were mostly too high, most of all in the magnets Fe and FeSn, at 1.7 and 2.6 times the measured."}, "notes": ["BoltzTraP2 interpolated the bands from 1268 irreducible k-points. The sums over the Fermi surface are at 300 K, without spin–orbit coupling. The plasma frequency is Drude's, unscreened. All electrons are taken to have one mean free path λ, which isn't calculated. Correlations that make electrons heavier are left out.", "These are the figures of the magnetic order that is given, and can change much with that order.", "The remaining notes are on the crystal's structure and ground state.", "r²SCAN puts the magnetic metals Cr, Fe and Co too low in energy beside many of their compounds, so one that has been made can seem unstable, most of all where that element is among its competing phases.", "r²SCAN can give a metal moments that are too large, or that the real one lacks, and can choose the wrong order."], "structure": {"cell": {"a": 5.542, "b": 12.211, "c": 5.501}, "sites": [["Mg", "8j", 0.247, 0.3412, 0], ["Co", "4a", 0, 0, 0.25], ["Ni", "4b", 0.5, 0, 0.25], ["Ge", "8j", 0.246, 0.114, 0]], "relaxed_in": "r²SCAN", "starting_structure": "a calculated one from the Alexandria database"}, "values": {"plasma_frequency_eV": 3.57, "rms_fermi_velocity_1e5_m_per_s": 4.27, "resistivity_times_mean_free_path_1e-16_ohm_m2": 17.5, "lowest_plasma_frequency_eV": 3.5, "highest_plasma_frequency_eV": 3.64, "resistivity_times_mean_free_path_along_best_axis_1e-16_ohm_m2": 16.9, "resistivity_times_mean_free_path_along_worst_axis_1e-16_ohm_m2": 17.9}, "ground_state": {"method": "r²SCAN", "program": "dft", "energy_above_hull_meV_per_atom": 7, "magnetic_order": "antiferromagnetic"}, "notes_on_the_results": {"notes": ["The plasma frequency is 3.64 eV along a, 3.58 along b and 3.50 along c, with a root mean square of 3.57. On their own k-mesh, these sums have 0.42 states per eV and atom at the Fermi level.", "The resistivity times λ is 16.9 × 10⁻¹⁶ Ω m² along a, 17.7 along c and 17.9 along b, with a harmonic mean of 17.5."]}, "run_times": {"this_property": ["r²SCAN single point with band energies, 8 runs (12 atoms, 480 k-points, spin-polarised): from 42 s (bands at 77 k-points) to 1.8 min (bands at 503 k-points) on 16 vCPUs (AMD EPYC), summing to 10 min.", "BoltzTraP2, band interpolation and Boltzmann transport, 4 runs (12 atoms, 12 bands): from 8 s (77 irreducible k-points) to 16 s (1,268 irreducible k-points) on 4 vCPUs (AMD EPYC), summing to 45 s.", "Together these used 2.8 vCPU-hours."]}}